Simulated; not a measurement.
{"fragment": "SiH4", "formula": "SiH4", "covered_by": "I*, 7 in the cell, or 6.3 a nm²", "face": "Mo(321)", "about": "Part of a network of reactions for the thermal atomic layer deposition of Mo on itself. The slab was cut from the crystal at rev-vdW-DF2's lattice (a = 3.149 Å), and is 8.2 Å thick, with its lowest 45% of atoms held. It has narrow (110) terraces, between close-packed steps. In rev-vdW-DF2's tests of this slab with Cl, CO and an adatom, a finer k-mesh than the energies' moved an energy of adsorption by up to 0.02 eV (0.9%), a wider cell (where the site was the same) by 0.010 eV (0.5%), and more held layers by 0.007 eV (0.4%), where the percentages are of those energies' mean size.", "method": "Plane-wave PAW DFT in our DFT code. rev-vdW-DF2 made the structures and vibrations, from starts that learned potentials proposed, and r²SCAN+rVV10, optB88-vdW and RPBE are single points on those structures. optB88-vdW is close kin to rev-vdW-DF2, so their agreement shows little. RPBE has no dispersion, so it binds large fragments too weakly, to the slab and to each other. A star marks what is adsorbed. Energies are electronic, with no zero-point energy unless they say so. PET-MAD ran with D3 dispersion. The slab is Mo66, with its lowest 30 atoms held, in a cell of 1.11 nm² by 27.5 Å, with a dipole correction. Its k-mesh is 2×2 shifted for structures and 3×3 for energies, which are extrapolated from a Gaussian smearing of 0.2 eV. Each energy had a search for lower electronic states. rev-vdW-DF2's also tested for a magnet, and the other methods have spin only where it found one. In a bond or a structure the slab's atoms are marked (s) and the layer's (l), and z is from the slab's highest atom under the layer alone. Atoms count as bonded within 1.22 times the sum of their covalent radii plus 0.1 Å, and hollows of different stacking aren't told apart. Wavenumbers are with the slab held still, so by the reduced mass the stretch of a bond to one of its atoms is too low, by up to about half where that atom is much the lighter. The layer is held still too, so the stretch of a heavy atom's bond to one of its light atoms can be several times too low. The layer's copies are spectators, and whatever the equation names is added to them. Every structure has that same count, which stay whole on the slab but are arranged anew, and its energy is taken against the layer alone, as its own search arranged it, which needn't be the lowest way. What is added can squeeze the spectators into the rest of a small cell, which can cost more than on a wide face at this coverage. Only a metal atom that is added, bare or in a complex, may bond to spectators, and not if one of its ligands is their like. Any other bond to one counts as another species, and so as another step. Whether such a layer would form, or last at a process's temperature, isn't tested here.", "the_layer_alone_in_rev-vdW-DF2": {"copies_by_their_bonds": {"I to 3 Mo": 3, "I to 2 Mo": 3, "I to 5 Mo": 1}}, "known_errors": ["Against 9 binding energies of H, O and small molecules on Ru, Rh and Ir, derived from measurements, the mean absolute error was 0.33 eV (29% of the mean size) in rev-vdW-DF2, 0.49 (43%) in r²SCAN+rVV10, 0.33 (29%) in optB88-vdW and 0.29 (25%) in RPBE. In rev-vdW-DF2, all of them were too strong. RPBE's error is mostly that of NH₃ and two alkanes, which it binds too weakly or not at all. In rev-vdW-DF2, 7 differences between them of over 0.2 eV (0.61 on average) were 25% off, and 100% had the right sign. So rev-vdW-DF2 missed our pass mark (0.2 eV and 25%, with differences under 50% off and 85% right in sign). Trends between faces are barely tested. No measured case had a halogen, a precursor or a large ligand, or was on Mo or a compound.", "That check is of clean faces. Among spectators only two values were checked, water's binding among O on Ru and CO's barrier to burning among O on Rh (with 0.44 of a layer, against the measured 0.5), and the mean absolute error was 0.18 eV (20% of the mean size) in rev-vdW-DF2, 0.33 (37%) in r²SCAN+rVV10, 0.18 (21%) in optB88-vdW and 0.27 (30%) in RPBE. These are too few for a pass.", "A lower arrangement may exist. A fragment that is no step's reactant has seldom had such a start.", "Of 161 random states and tops on covered faces, a search twice as long from another seed found one lower by over 0.1 eV for 29 (18%), by 1.12 eV at most, and only a higher one for 25. It found one for 1 of the 2 that had none.", "In 14 random cases with no spin in the narrower cells, VASP's r²SCAN+rVV10 gave the saddles' heights over their two ends within 0.008 eV of this program's on average (1.0% of their mean size), and 0.04 eV at worst."], "search": "The learned potential PET-MAD relaxed 56 starts, and then 32 changes to the lowest. The starts brought the free molecule down onto the layer or into a hole in it, or took its poses from the clean face, so a lower form may lie behind a barrier. Some were set aside, as it broke up (27 starts); it bonded to a spectator (1 start). Another learned potential relaxed the lowest again. DFT relaxed 6 of the proposed structures.", "reaction": "SiH4(g) → SiH4*", "its_energy_eV": {"covered": {"rev-vdW-DF2": -1.03, "r²SCAN+rVV10": -1.26, "optB88-vdW": -0.86, "RPBE": -0.22, "range": "1.04 eV, 123% of their mean size (0.40 eV without RPBE)", "signs": "agree"}}, "entrance": "PET-MAD pressed the molecule through the layer onto the slab and lifted it off in several ways, and DFT relaxed only the highest point of the lowest one or two, with the height of its centre held and springs that keep its bonds from stretching far, which can raise it. A point whose layer then moved by over 0.8 Å is passed over, so the easiest way in may be lower. It lay 2.5 Å from the slab, and at -0.02 eV against the free molecule in rev-vdW-DF2. So no clear barrier over the gas was seen, but the potential may hide one further in. The layer moved by up to 0.3 Å in that relaxation, so a point further in may lie higher.", "in_rev-vdW-DF2": {"bonded": "Si to 3 Mo; H to 1 Mo (×2); H to 3 Mo", "bonds_to_the_slab_Å": {"Si1–Mo(s)": [2.48, 2.6, 2.88], "H3–Mo(s)": [1.89], "H4–Mo(s)": [2.05], "H5–Mo(s)": [1.88, 2.01, 2.09]}, "own_bonds_Å": {"Si1–H2": 1.49, "Si1–H3": 1.7, "Si1–H4": 1.56, "Si1–H5": 1.88}, "bader_charge_e": -0.63, "bader_charges_e": {"Si1": 1.59, "H2": -0.63, "H3": -0.51, "H4": -0.63, "H5": -0.46}, "work_function_eV": {"the_layer_alone": 4.52, "with_it": 4.72}, "wavenumbers_cm-1": "159 218 307 420 486 546 641 664 849 981 1034 1269 1394 1778 2136", "to_the_nearest_spectators_Å": ["H4–I(l) 2.78", "H3–I(l) 3.56", "Si1–I(l) 3.76"], "structure_Å": "Si1 0.00 0.00 0.87; H2 0.72 -0.48 2.09; H3 0.04 1.70 0.86; H4 -1.48 -0.18 1.35; H5 -0.17 -1.72 0.14; Mo(s) -0.15 -0.91 -1.56; Mo(s) 0.80 1.58 -0.87; Mo(s) -2.26 -1.61 0.10; Mo(s) -0.17 -3.73 -0.05; I(l) -3.94 -0.81 2.48; I(l) 0.24 4.86 2.47; I(l) 2.85 -2.44 1.09"}, "notes": ["On the clean face it relaxed to SiH2* + 2 H*."], "doubts": ["Some of these results are doubtful; see the notes after them."], "notes_on_the_results": {"doubts": ["In rev-vdW-DF2 2 of 6 starts of SiH4* didn't stay as they were. The lowest of those became SiH3* + H*, 0.21 eV below the given state, which may be short-lived.", "On PET-MAD 28 of 56 starts of SiH4* broke up, so it may split where it reaches the slab, as most of those starts put it in a ready hole in the layer. Its state is only the lowest that stayed whole."]}, "run_times": ["a search for a fragment's layers with the learned potential PET-MAD (78 atoms): 1,413 s on 16 vCPUs (AMD EPYC).", "anneals by molecular dynamics, and relaxations with a learned potential, and not DFT (73 atoms): 92 s on one shared H100.", "relaxations with a learned potential, and not DFT, 2 runs (73 to 78 atoms): 1 s each on one shared H100.", "rev-vdW-DF2 relaxation of a slab in our DFT code, 11 runs (73 to 78 atoms): 100 to 863 s each on 16 vCPUs (AMD EPYC, Intel Xeon).", "rev-vdW-DF2 single point on a slab in our DFT code, with a search for lower electronic states, 6 runs (73 to 78 atoms): 36 to 488 s each on 16 vCPUs (AMD EPYC, Intel Xeon).", "a search for a fragment's poses with the learned potential PET-MAD (71 atoms): 229 s on 16 vCPUs (AMD EPYC).", "a search for a fragment's poses among spectators with the learned potential PET-MAD (78 atoms): 610 s on 16 vCPUs (Intel Xeon).", "r²SCAN+rVV10 single point on a slab in our DFT code, with a search for lower electronic states, 4 runs (73 to 78 atoms): 228 to 356 s each on 16 vCPUs (AMD EPYC, Intel Xeon).", "optB88-vdW single point on a slab in our DFT code, with a search for lower electronic states, 4 runs (73 to 78 atoms): 60 to 88 s each on 16 vCPUs (AMD EPYC, Intel Xeon).", "RPBE single point on a slab in our DFT code, with a search for lower electronic states, 4 runs (73 to 78 atoms): 55 to 222 s each on 16 vCPUs (AMD EPYC, Intel Xeon).", "rev-vdW-DF2 force constants of an adsorbate by finite differences in our DFT code (78 atoms): 940 s on 16 vCPUs (Intel Xeon).", "rev-vdW-DF2 relaxation with a molecule's height held in our DFT code, with the learned potential PET-MAD choosing the steps, 2 runs (78 atoms): 132 to 173 s each on 16 vCPUs (AMD EPYC, Intel Xeon)."]}